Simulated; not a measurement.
{"formula": "CdInPSe", "space_group": "R3m", "property": "point defect", "of": {"defect": "Se on P's site"}, "method": {"name": "r²SCAN+rVV10 supercell at one k-point, searched from several starting structures in PBEsol, corrected for its size, and set against HSE06's band edges", "program": "VASP 6.6.1, with our DFT code for the band edges and the permittivity, and pydefect 0.10.1 for the correction"}, "notes": ["Charges from +1 to −1 were calculated, in a supercell of 48 atoms whose images lie 11.2 Å apart. There, at one mean-value k-point, away from Γ, VASP relaxed eleven defect structures with PBEsol, and then, with r²SCAN+rVV10, the best at each charge that the defect held. A relaxation stops, often at its first step in the second functional, once it is predicted to gain under 4 meV more in the first or 8 meV in the second, and that gain is counted. One that runs out of steps may have up to 50 meV left. The size correction (after Kumagai and Oba) uses a static permittivity of 11.3 to 11.4 by axis.", "Only the nearest neighbours are listed, so longer bonds may be left out."], "caution": "Some of these results are doubtful; see the notes after them.", "structure": {"cell": {"a": 4.211, "c": 20.953}, "sites": [["Cd", "3a", 0, 0, 0], ["In", "3a", 0, 0, 0.4903], ["P", "3a", 0, 0, 0.1207], ["Se", "3a", 0, 0, 0.6165]], "relaxed_in": "r²SCAN+rVV10", "starting_structure": "a calculated one, made by putting other elements into a structure from the Materials Project or the Crystallography Open Database and relaxing it with the learned potential PET-OMat"}, "values": {"host_band_gap_eV": 1.36, "stable_charges": [1, 0], "transition_levels": [{"charges": "+1/0", "above_valence_band_eV": 1.35, "below_conduction_band_eV": 0.01, "kind": "shallow donor"}], "formation_energy_with_fermi_level_at_valence_band_top_eV": {"+1": -0.96, "0": 0.39}, "formation_energy_with_fermi_level_in_mid_gap_eV": -0.28, "growth_for_these_energies": {"favours_the_defect": "most", "chemical_potentials_from_elements_at_0_K_eV": {"Se": -0.93, "P": -0.32}, "in_equilibrium_with": ["the phases into which the crystal would decompose, in its place", "solid InP from the Materials Project", "solid InSe from the Materials Project"]}, "opposite_growth": {"chemical_potentials_from_elements_at_0_K_eV": {"Se": -1.41, "P": -0.24}, "in_equilibrium_with": ["the phases into which the crystal would decompose, in its place", "solid CdSe from the Materials Project", "solid CdP₂ from the Materials Project", "solid Cd₃P₂ from the Materials Project"], "adds_to_formation_energy_eV": 0.56}}, "ground_state": {"method": "r²SCAN+rVV10", "program": "our DFT code", "energy_above_hull_meV_per_atom": 18, "magnetic_order": "none"}, "notes_on_the_results": {"notes": ["Aligned by the mean electrostatic potential, HSE06's valence-band top lies 0.24 eV below r²SCAN+rVV10's, and its conduction-band bottom 0.17 eV above r²SCAN+rVV10's, whose gap is 0.96 eV with the supercell's settings. Unless it is said below, a deep level stays put while those edges move, so its depth changes by that edge's shift.", "The level (+1/0) is shallow: no deeper state of its electron was found by a search that began in PBEsol, and a hydrogen-like model with a calculated band mass of 0.098 free-electron masses binds it by roughly 0.01 eV.", "At a charge of +1, it has 1 Cd at 2.70 Å and 3 In at 2.70 Å, where P had 1 Cd at 2.53 Å and 3 In at 2.55 Å.", "These energies put the crystal 18 meV per atom above its competing phases of other formulas, which is within the functional's error, so it is taken as level with them, which narrows the chemical potentials' range or fixes them.", "At a charge of −1 the extra electrons spread widely from each of the search's usual starting structures that settled in PBEsol, whose conduction band lies too low. So four distorted starting structures were relaxed again at a k-point where that band lies 0.36 eV higher. The lowest structure that kept those electrons localised was relaxed in r²SCAN+rVV10 at the usual k-point, and kept them there too.", "These numbers aren't settled, and are only for information. With the Fermi level at the valence-band top, the formation energy came out at 3.65 eV at a charge of −1.", "With the Fermi level less than 0.96 eV above the valence-band top its energy is below zero, so it would form until it had pushed the Fermi level back.", "The remaining notes are on the crystal's structure and ground state.", "At its size, the gap in r²SCAN+rVV10 is typically 20 to 40% too narrow, by our tests, and can be under half the real one."], "on_the_method": {"known_error": "This sort of defect wasn't checked systematically, but donors' levels deeper than 0.1 eV were 0.4 eV from measured ones on average, and anion vacancies' 0.6 eV; formation energies were 0.5 eV off for Schottky and Frenkel pairs, nearly all in halides, and a like calculation of neutral oxygen vacancies was 0.8 eV off."}}, "run_times": {"this_property": ["Our DFT code, r²SCAN single point, 2 runs (4 atoms): 6 s (108 k-points) and 8 s (392 k-points) on 4 vCPUs (AMD EPYC).", "Our DFT code, r²SCAN single point with band energies, 5 runs (4 atoms): from 7 s (242 k-points, bands at 12 k-points) to 17 s (242 k-points, bands at 150 k-points) on 4 vCPUs (AMD EPYC), summing to 50 s.", "Our DFT code, HSE06 single point with band energies (4 atoms, 196 k-points, bands at 1 k-point): 36 s on 16 vCPUs (AMD EPYC).", "Our DFT code, r²SCAN DFPT Γ-point phonons, permittivity and Born charges with their ground state (4 atoms, 242 k-points, 1,323-point k-mesh for the density and further k-points of its own for the field's response): 41 s on 16 vCPUs (AMD EPYC).", "pydefect, finite-size charge corrections, 11 runs: 2 to 4 s each on 4 vCPUs (AMD EPYC), summing to 34 s.", "Its runs, timed or not, include those on the perfect crystal, and any on an element, but not those behind its hull of competing phases."]}}